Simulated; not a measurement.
{"formula": "ScVAs", "space_group": "Pnma", "property": "orbital make-up of the electronic states", "method": {"name": "r²SCAN, with Löwdin's projections of the states", "program": "our DFT code", "known_error": "In our tests on 61 crystals, our DFT code and VASP agreed within 0.05 eV on a centre and 1 point on a share nine times in ten, but another choice of orbitals often changes a share by 10 to 60% of itself, and typically moves a centre by 0.1 eV, or by 0.3 for an early metal's d and 0.7 for a metal's p."}, "notes": ["Our DFT code projects the states on free atoms' orbitals, made orthogonal by Löwdin's method, and our own script averages over energy, so counts and shares are approximate.", "A shell's centre is the mean energy of the middle 80% of its filled states, over all its element's atoms, and its marks are the means around their 10% and 90% points. Its count includes its share of the bonds, so a formally empty shell has one too.", "Energies are from the Fermi level, and states are counted down to −17 eV. A shell may have gaps between its marks, so its centre is a mean and needn't be a level. Weight in a distant band can pull a mark far out, and the centre too.", "Densities of states are of both spins, and are converged to about 5%, except beside narrow peaks and in dips. Those at the Fermi level are averaged over about 0.1 eV, so beside a steep edge they take in its tail.", "The rest of the states lies in shells that aren't named, such as most elements' outer s, or in no orbital, as between the atoms. Most metals' empty p shells aren't projected on, so their neighbours' counts and shares take in part of that weight.", "The d shell of Sc is wide enough to take in part of the neighbours' states, so its weight in the filled states and at the Fermi level can be too high."], "caution": "The crystal's structure or ground state is in some doubt; see the notes after the results.", "structure": {"cell": {"a": 6.776, "b": 3.641, "c": 8.076}, "sites": [["Sc", "4c", 0.0506, 0.25, 0.1631], ["V", "4c", 0.1189, 0.25, 0.5511], ["As", "4c", 0.2515, 0.25, 0.8577]], "relaxed_in": "r²SCAN", "starting_structure": "a calculated one from the Alexandria database"}, "values": {"filled_shells": {"Sc 3d": {"electrons_per_atom": 2.0, "centre_eV": -2.04, "lower_mark_eV": -6.6, "upper_mark_eV": -0.3}, "V 3d": {"electrons_per_atom": 4.0, "centre_eV": -1.56, "lower_mark_eV": -4.2, "upper_mark_eV": -0.4}, "As 4s": {"electrons_per_atom": 1.5, "centre_eV": -11.96, "lower_mark_eV": -12.5, "upper_mark_eV": -10.5}, "As 4p": {"electrons_per_atom": 3.9, "centre_eV": -4.09, "lower_mark_eV": -5.6, "upper_mark_eV": -2.5}}, "states_at_the_fermi_level_per_eV_per_atom": 0.52, "mean_states_per_eV_per_atom_in_ranges_from_the_fermi_level": {"−1.5 to 0 eV": 0.98, "−0.3 to 0 eV": 0.58, "0 to 0.3 eV": 0.45, "0 to 1.5 eV": 0.72}, "shares_at_the_fermi_level_percent": {"V 3d": 50, "Sc 3d": 39, "As 4p": 4, "the rest": 8}, "states_at_the_fermi_level_per_eV_per_atom_of_its_element": {"Sc 3d": 0.61, "V 3d": 0.78, "As 4s": 0.006, "As 4p": 0.056}}, "ground_state": {"method": "r²SCAN", "program": "our DFT code", "energy_above_hull_meV_per_atom": 75, "magnetic_order": "antiferromagnetic"}, "notes_on_the_results": {"notes": ["Within 1.5 eV of the Fermi level the density of states, per eV and atom and averaged over about 0.1 eV, is highest (1.63) at −1.10 eV. It stays above half of that from −1.63 to −0.78 eV, which reaches beyond those 1.5 eV. Within 1.5 eV of the Fermi level it is lowest (0.36) at −0.60 eV.", "The remaining notes are on the crystal's structure and ground state.", "Only some starts reach its moments, and DFT often gives such a metal moments that the real one lacks, so this one's may not be real."]}, "run_times": {"this_property": ["Our DFT code, r²SCAN single point with density of states (12 atoms, 300 k-points, 1,440-point k-mesh for the density of states, spin-polarised): 2.6 min on 16 vCPUs (AMD EPYC)."]}}